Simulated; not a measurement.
{"formula": "HgCdTe2", "space_group": "P3m1", "property": "Seebeck coefficient against doping and temperature", "of": {"carriers": "electrons"}, "method": {"name": "Boltzmann equation at a constant relaxation time, on r²SCAN's bands with spin–orbit coupling and without rVV10", "program": "The DFT code and BoltzTraP2 26.3.1", "known_error": "In our tests on six undoped semimetals at 300 K, it had the wrong sign in four, and missed the measured coefficients by 9 to 177 μV/K. In later tests with the DFT code on ScAs and WSi₂, whose bands overlap by over 1 eV, it had the right signs, and missed their small coefficients by up to 7 μV/K. In our tests on 18 doped crystals with gaps under 1 eV in r²SCAN, it missed 76 measured coefficients by 24 μV/K in the median, and nine in ten by under 100."}, "notes": ["BoltzTraP2 interpolated the bands from 86 k-points that symmetry leaves distinct, and misses further points near the edges by about 5 meV.", "The undoped values hang on the gap, and the coefficient above all on the assumption that electrons and holes have the same relaxation time.", "Each mass is that of one parabolic band with as many electrons and the same conductivity or Seebeck coefficient. Those are of the electrons alone, and count the undoped crystal's own among them.", "The values without an axis are for grains of all orientations side by side.", "While one sign of carrier conducts, the coefficient depends on how the relaxation time changes with energy, and not on its length. The second set of values has scattering in proportion to the density of states, which in doped crystals missed measurements by more, nearly always falling short, and sometimes had the wrong sign.", "Doping only moves the Fermi level in the static crystal's bands, which is crude at 10²¹ per cm³. Phonon drag and polarons are left out, and whether the crystal can be so doped or so heated isn't calculated.", "The remaining notes are on the crystal's structure and ground state.", "With spin–orbit coupling a gap in r²SCAN+rVV10 is usually too narrow, so it needn't be nearer the real one than the gap without."], "caution": "Some of these results are doubtful; see the notes after them.", "values": {"net_doping_per_cm3": [1e+18, 1e+19, 1e+20, 1e+21], "seebeck_coefficient_microvolt_per_K": {"300 K": [-87, -40, null, null], "600 K": [-97, -79, null, null], "900 K": [-87, -102, null, null]}, "seebeck_coefficient_with_scattering_by_density_of_states_microvolt_per_K": {"300 K": [-20, -1, null, null], "600 K": [-36, -4, null, null], "900 K": [-36, -14, null, null]}, "seebeck_coefficient_by_axis_microvolt_per_K": {"a": {"300 K": [-85, -40, null, null], "600 K": [-95, -79, null, null], "900 K": [-87, -103, null, null]}, "c": {"300 K": [-91, -40, null, null], "600 K": [-104, -79, null, null], "900 K": [-89, -100, null, null]}}, "conductivity_over_relaxation_time_1e18_per_ohm_m_s": {"300 K": [0.62, 3.0, null, null], "600 K": [1.0, 2.9, null, null], "900 K": [1.8, 3.0, null, null]}, "conductivity_over_relaxation_time_by_axis_1e18_per_ohm_m_s": {"a": {"300 K": [0.67, 3.2, null, null], "600 K": [1.1, 3.1, null, null], "900 K": [2.0, 3.2, null, null]}, "c": {"300 K": [0.5, 2.6, null, null], "600 K": [0.85, 2.5, null, null], "900 K": [1.6, 2.5, null, null]}}, "undoped_seebeck_coefficient_microvolt_per_K": {"300 K": -99, "600 K": -87, "900 K": -81}, "undoped_seebeck_coefficient_with_scattering_by_density_of_states_microvolt_per_K": {"300 K": -71, "600 K": -45, "900 K": -39}, "undoped_seebeck_coefficient_by_axis_microvolt_per_K": {"a": {"300 K": -94, "600 K": -85, "900 K": -81}, "c": {"300 K": -112, "600 K": -95, "900 K": -83}}, "undoped_conductivity_over_relaxation_time_1e18_per_ohm_m_s": {"300 K": 0.26, "600 K": 0.88, "900 K": 1.7}, "undoped_conductivity_over_relaxation_time_by_axis_1e18_per_ohm_m_s": {"a": {"300 K": 0.28, "600 K": 0.95, "900 K": 1.9}, "c": {"300 K": 0.2, "600 K": 0.73, "900 K": 1.5}}, "undoped_carriers_of_each_sign_per_cm3": {"300 K": 3.1e+17, "600 K": 1.8e+18, "900 K": 5e+18}, "fermi_level_above_the_conduction_band_bottom_eV": {"300 K": [0.11, 0.31, null, null], "600 K": [0.14, 0.3, null, null], "900 K": [0.18, 0.28, null, null]}, "conductivity_mass_in_electron_masses": {"300 K": [0.047, 0.093, null, null], "600 K": [0.066, 0.098, null, null], "900 K": [0.091, 0.11, null, null]}, "seebeck_mass_in_electron_masses": {"300 K": [0.032, 0.063, null, null], "600 K": [0.044, 0.065, null, null], "900 K": [0.059, 0.07, null, null]}, "highest_power_factor_over_relaxation_time_1e10_W_per_m_K2_s": {"300 K": 0.49, "600 K": 1.8, "900 K": 3.8}, "doping_at_that_power_factor_per_cm3": {"300 K": 1e+19, "600 K": 2e+19, "900 K": 4e+19}, "seebeck_coefficient_at_that_power_factor_microvolt_per_K": {"300 K": -38, "600 K": -65, "900 K": -73}, "with_a_coefficient_of_at_least_100_microvolt_per_K": {"highest_power_factor_over_relaxation_time_1e10_W_per_m_K2_s": {"300 K": 0.44, "600 K": 1.4, "900 K": 3.3}, "doping_at_that_power_factor_per_cm3": {"300 K": 6e+17, "600 K": 3e+18, "900 K": 1e+19}, "seebeck_coefficient_at_that_power_factor_microvolt_per_K": {"300 K": -100, "600 K": -100, "900 K": -100}}, "gap_of_these_bands_eV": 0.03}, "structure": {"cell": {"a": 4.606, "c": 7.556}, "sites": [["Hg", "1a", 0, 0, 0], ["Cd", "1b", "1/3", "2/3", 0.4985], ["Te", "1a", 0, 0, 0.3747], ["Te", "1b", "1/3", "2/3", 0.8731]], "relaxed_in": "r²SCAN+rVV10", "starting_structure": "a calculated one from the Open Quantum Materials Database"}, "ground_state": {"method": "r²SCAN+rVV10", "program": "dft", "energy_above_hull_meV_per_atom": 9, "magnetic_order": "none"}, "notes_on_the_results": {"notes": ["The undoped crystal's own electrons and holes change the coefficient by 10 μV/K or more up to 10¹⁸ per cm³ at 600 K and up to 10¹⁹ at 900 K, and the second set's often at heavier doping and lower temperature too. Those values hang on the gap, and on giving electrons and holes the same relaxation time. r²SCAN usually makes a gap too narrow. HSE06 gives these bands a gap of 0.34 eV.", "The bands have a gap of 0.03 eV, against a gap of 0.24 eV without spin–orbit coupling. A narrow gap or an overlap can change much with the method, and these results with it.", "Within 0.3 eV of their bottom, the conduction bands have minima at Γ (one valley).", "A null Seebeck coefficient at one doping is where the Fermi level would lie over 0.5 eV beyond the gap, which wasn't calculated.", "The highest power factor is sought among the dopings of 10¹⁷ to 10²¹ per cm³ that give the coefficient the carriers' own sign, and leave the Fermi level within 0.5 eV of the gap. At 900 K it is still rising at one of those limits. At 300, 600 and 900 K its coefficient is under 100 μV/K in size, so the carriers' own conduction of heat would leave a poor thermoelectric.", "The remaining notes are on the crystal's structure and ground state.", "In r²SCAN+rVV10, a gap as narrow as this crystal's is often half the real one, or less."]}, "run_times": {"this_property": ["r²SCAN single point, 2 runs (4 atoms): 4 s (75 k-points) and 8 s (320 k-points) on 4 vCPUs (AMD EPYC).", "r²SCAN single point with band energies, 3 runs (4 atoms, 196 k-points): from 7 s (bands at 7 k-points) to 11 s (bands at 117 k-points) on 4 vCPUs (AMD EPYC), summing to 25 s.", "r²SCAN+SOC single point with band energies, 2 runs (4 atoms, 196 k-points): 12 s (bands at 40 k-points) and 13 s (bands at 43 k-points) on 16 vCPUs (AMD EPYC).", "r²SCAN+SOC single point with band energies, 2 runs (4 atoms, 196 k-points): 23 s (bands at 9 k-points) and 25 s (bands at 14 k-points) on 4 vCPUs (AMD EPYC).", "BoltzTraP2, band interpolation and Boltzmann transport (4 atoms, 10 bands, 86 irreducible k-points): 22 s on 4 vCPUs (Intel Xeon).", "BoltzTraP2, band interpolation and search for valleys (4 atoms, 10 bands, 86 irreducible k-points): 19 s on 4 vCPUs (AMD EPYC).", "Together these used 15 vCPU-minutes."]}}